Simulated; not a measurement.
{"material": "amorphous Si₉₅Ca₅ oxide", "nominal_atomic_percent": {"Ca": 1.69, "O": 66.1, "Si": 32.2}, "how_its_cells_were_made": "The learned potential PET-MAD-S 1.6 cooled 6 melts of about 100 atoms (starting temperature 4200 to 4500 K) at 93 to 99 K/ps, with its pressure corrected to DFT's, to 45% of their starting temperature, and then to 300 K in a few ps. VASP, in r²SCAN+rVV10 without spin, then relaxed each glass's atoms and volume at 0 K. Springs kept the hot anions from pairing. So fast a quench leaves more disorder than a real glass has, and the composition may really crystallise or unmix.", "cell": "Number 2 of 6. One cell's values scatter about the glass's.", "atoms_in_the_cell": {"Ca": 1, "O": 67, "Si": 33}, "structure": {"method": "A learned potential's quench, last relaxed in r²SCAN+rVV10 by our DFT code.", "cubic_cell_side_angstrom": 11.2, "positions_angstrom": {"Ca": [[5.14, 4.55, 4.62]], "O": [[4.55, 1.89, 5.19], [7.29, 7.16, 3.11], [2.35, 4.99, 8.74], [4.93, 8.68, 6.55], [7.43, 8.65, 6.08], [2.52, 7.1, 1.82], [9.44, 7.66, 7.45], [5.73, 8.94, 4.01], [4.05, 8.06, 11.01], [5.04, 3.5, 10.08], [3.05, 1.26, 2.08], [5.72, 3.58, 2.85], [7.26, 7.91, 8.84], [10.6, 10.6, 10.87], [8.07, 4.84, 2.53], [1.52, 1.84, 11.17], [11.06, 9.1, 8.83], [9.93, 6.75, 3.0], [9.51, 10.49, 6.29], [3.65, 5.43, 0.12], [0.52, 0.88, 2.25], [7.97, 10.93, 10.69], [2.4, 9.32, 6.52], [3.48, 10.76, 4.58], [1.91, 7.04, 10.29], [9.75, 4.44, 0.17], [3.31, 7.18, 5.11], [0.68, 6.85, 7.97], [7.61, 10.68, 8.13], [10.08, 0.38, 8.53], [3.58, 1.38, 9.61], [0.23, 4.29, 4.17], [10.35, 8.87, 4.43], [2.77, 5.1, 3.7], [5.19, 1.53, 0.56], [9.87, 0.47, 4.11], [5.37, 0.52, 3.02], [8.6, 6.74, 0.78], [3.23, 7.24, 7.83], [9.61, 1.83, 10.99], [5.99, 10.92, 5.52], [1.25, 7.32, 3.82], [5.44, 5.94, 9.47], [3.14, 3.42, 6.82], [1.51, 3.36, 2.09], [1.39, 2.57, 8.64], [5.75, 9.86, 10.15], [7.98, 5.42, 9.7], [6.15, 1.18, 9.37], [6.15, 5.11, 0.71], [0.79, 10.75, 5.12], [4.18, 10.38, 1.03], [9.78, 2.6, 2.28], [9.47, 3.97, 5.91], [5.98, 8.56, 1.4], [1.39, 0.02, 9.25], [6.8, 3.56, 5.81], [4.61, 6.79, 3.09], [10.62, 6.36, 5.45], [9.21, 0.09, 1.72], [8.51, 1.7, 6.88], [2.48, 0.87, 6.53], [0.66, 4.31, 6.78], [7.16, 6.18, 7.25], [7.58, 2.98, 0.89], [2.17, 2.65, 4.52], [10.17, 6.77, 9.91]], "Si": [[10.59, 7.59, 8.58], [7.85, 7.71, 7.3], [3.43, 8.06, 6.45], [8.2, 3.09, 6.18], [2.27, 10.68, 5.69], [6.84, 10.92, 9.57], [5.03, 9.22, 0.27], [9.19, 3.04, 0.8], [10.43, 10.4, 4.96], [5.84, 7.83, 2.85], [5.07, 4.97, 10.73], [2.07, 6.58, 8.74], [2.84, 6.78, 3.47], [6.79, 4.07, 1.82], [3.01, 6.92, 0.3], [10.15, 1.05, 2.63], [4.99, 1.91, 10.21], [6.03, 9.28, 5.55], [6.88, 6.3, 8.89], [4.88, 0.42, 4.55], [11.11, 10.6, 9.34], [1.85, 3.83, 7.76], [3.06, 2.18, 5.78], [8.5, 6.4, 2.36], [10.89, 7.35, 4.16], [4.47, 0.62, 1.68], [9.32, 0.26, 0.13], [1.68, 3.89, 3.59], [9.15, 5.84, 10.75], [1.98, 1.46, 9.67], [10.87, 4.77, 5.6], [8.9, 0.21, 7.45], [1.64, 1.82, 1.57]]}}, "density": {"method": "The volume that VASP's r²SCAN+rVV10 gave after the learned potential's quench.", "known_error": "It was 4% from the measured density (root mean square) in 45 oxide glasses and dense films.", "g_per_cm3": 2.41}, "thermal_conductivity": {"method": "Calculated by the harmonic theory of Allen and Feldman, in r²SCAN+rVV10 without spin, by our plane-wave PAW DFT code. That relaxed the cell's atoms again at its volume, to 0.003 eV/Å, and found its force constants by perturbation theory, at 500 eV and Γ. They were interpolated to 4×4×4 wavevectors, with the long-ranged forces of the Born charges. A mode's diffusivity sums its couplings to the others by the heat flux, and we gave that sum's delta function a Gaussian's standard deviation of 1.5 meV, which is four spacings of the lower half of the modes. The modes have Bose–Einstein statistics, and the structure is frozen at every temperature. Anharmonicity, the long free paths of sound waves, any electrons' heat and a film's interfaces are left out.", "known_error": "It usually reads low, and it failed its check on films. For about 55 bulk oxide glasses at room temperature, it gave a median 0.8 of the measured value, and 0.65 to 1.1 for eight in ten. About a quarter of those were measured as diffusivities, which we multiplied by our own heat capacities. For 19 oxide and nitride films the median was 0.8 too, but that range was 0.5 to 1.6, and it predicted the changes between one laboratory's films no better than assuming none. In–Zn and In–Ga–Zn oxides read 0.45 to 0.75, and no oxide of Hf or Zr could be checked. Other temperatures are nearly unchecked, and the cold values can be much lower still, as Si₃N₄'s was at 100 K.", "at_300_k_w_per_m_k": 0.958, "along_x_y_and_z_at_300_k_w_per_m_k": [0.868, 1.08, 0.923], "by_temperature_w_per_m_k": {"100 K": 0.472, "150 K": 0.659, "200 K": 0.791, "250 K": 0.886, "300 K": 0.958, "400 K": 1.06, "500 K": 1.12, "600 K": 1.16}}, "dielectric_response": {"method": "Perturbation theory in r²SCAN+rVV10 by our DFT code, on a shifted 2×2×2 mesh, with the ions' part from the harmonic modes at Γ. One soft mode can dominate that part in a cell.", "known_error": "These weren't themselves checked against measurements. In 356 oxide cells both constants were a median 2% above those of a method in VASP, whose static constant erred by about 25% against measured oxides. That one was 1.6 to 1.8 times too high for five of nine films with much La or Zr, and only 0.4 to 0.6 of the four highest measured constants, those of Nb₂O₅, SrTa₂O₆, LaLuO₃ and a bismuth borate.", "electronic_dielectric_constant": 2.28, "static_dielectric_constant": 4.65, "mean_born_charges_e": {"Ca": 2.41, "O": -1.62, "Si": 3.22}}, "run_times": ["r²SCAN+rVV10 relaxation, perturbation theory with a field and Allen–Feldman sums in our DFT code (101 atoms): 428 s on 16 vCPUs (AMD EPYC)."]}